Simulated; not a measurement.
{"formula": "FeIr2", "space_group": "Cm", "property": "magnetic moments under pressure", "method": {"name": "r²SCAN, from cells of slightly less and more volume with the shape and atoms relaxed, at 0 K", "program": "dft", "known_error": "In our tests of r²SCAN on three strongly magnetic metals, the net moment's fall with pressure was within 12% of the measured one in two of them, but three times too small in YFe₂, and in 29 crystals whose d ln m/d ln V was 1 or more, another meta-GGA found no magnetic order in half, and typically differed by a factor of two in the rest."}, "notes": ["The values leave out spin–orbit coupling.", "The remaining notes are on the crystal's structure and ground state.", "r²SCAN puts the magnetic metals Cr, Fe and Co too low in energy beside many of their compounds, so one that has been made can seem unstable, most of all where that element is among its competing phases.", "r²SCAN can give a metal moments that are too large, or that the real one lacks, and can choose the wrong order."], "structure": {"cell": {"a": 9.772, "b": 2.71, "c": 6.382, "beta": 104.5}, "sites": [["Fe", "2a", 0, 0, 0], ["Fe", "2a", 0.3303, 0, 0.6766], ["Ir", "2a", 0.0527, 0, 0.6213], ["Ir", "2a", 0.3876, 0, 0.2829], ["Ir", "2a", 0.6657, 0, 0.3398], ["Ir", "2a", 0.7245, 0, 0.9485]], "relaxed_in": "r²SCAN", "starting_structure": "a calculated one from the Alexandria database"}, "values": {"log_moment_slope_with_log_volume": 0.7, "hydrostatic_bulk_modulus_GPa": 288}, "ground_state": {"method": "r²SCAN", "program": "dft", "energy_above_hull_meV_per_atom": 36, "magnetic_order": "antiferromagnetic"}, "notes_on_the_results": {"notes": ["With 2% less and more volume (steps of 0.02 in ln V), and the shape and atoms relaxed, in the same magnetic order, the pressure changes by +6.04 and −5.50 GPa, which is a bulk modulus of 288 GPa. Each 1% of volume changes a by 0.35%, b by 0.32% and c by 0.34%, and the angles too.", "The integral of the spin density's size, which is 1.21 μB per atom, changes by −1.43% when squeezed and by +1.36% when stretched, so d ln m/d ln V is 0.70."]}, "run_times": {"this_property": ["r²SCAN relaxation in a fixed cell, 7 runs (12 atoms, 540 k-points, spin-polarised): from 42 s (2 steps) to 1.7 min (3 steps) on 16 vCPUs (Intel Xeon), summing to 7.9 min."]}}